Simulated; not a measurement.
{"film": "amorphous Si₃N₄", "guest": "Rh", "method": "Plane-wave PAW DFT in our DFT code, at Γ, in fixed periodic cells with one added atom of the guest. Many starts were proposed by a learned potential, and r²SCAN found every structure here, with a cutoff of 330 eV, coarse grids and a held total spin. Energies are single points at those structures, with a free spin and the program's search for lower electronic states, in r²SCAN, r²SCAN+rVV10 and PBEsol at 570 eV, and in HSE06 and DD-PBE0 at 510 eV. (The cutoffs are smooth, and the program's warnings quote their upper ends, 10% higher.) Another method may prefer another site, spin or path than r²SCAN's. DD-PBE0 is PBE0 with 1/ε∞ of exact exchange, here 0.24. A full shell with a wide gap was tested for a magnetic state only in r²SCAN. There is no spin–orbit coupling, and no thermal or zero-point term. A cell's highest filled and lowest empty Kohn–Sham levels are given where they lie at the guest, shifted for its images, which can put them outside the gap.", "cells": "The film is modelled by 6 periodic cells, with no surface, which were chosen from 32 for a low energy, a wide gap and few dangling bonds. First learned NEP potentials quenched them from the melt at a median rate of about 20 K/ps and a chosen density, with springs against gas molecules, and the learned PET-MAD-S 1.6 annealed those. r²SCAN, in an earlier build of our DFT code, then aged each by keeping whichever of over 100 local disturbances lowered it, and r²SCAN+rVV10 relaxed it to zero stress. This record uses 4 of them.", "check_against_measurements": "We found no measured energy of solution or charge level to check these against. Ten ions' bonds in silica, two silicate glasses and As₂Se₃ were a mean of 3.7% from those in X-ray absorption, and mostly too long, which missed our mark of 3%. The measured ions have compensating charges nearby, which these lack, and six are in a glass of another composition.", "known_errors": "Cells scatter by a median 0.14 eV, and in 10 trials another seed's first search moved the stablest energy by a mean of 0.15 eV (each about 6% of a typical one), and at worst by 0.65 eV. In cells four times as large, 9 energies at charge +1 moved by a mean of 0.02 eV (about 1%), 16 at +2 by 0.10 eV (2%), and 10 at higher charges by 0.25 eV (5%), and at worst by 0.53 eV. About a tenth of charged sites have a potential that is centred away from the guest, and can be further off. VASP's r²SCAN, at the same structures, differed from 21 energies of solution by a mean of 0.04 eV (1.5%). A search twice as hard found a site over 0.1 eV lower for 16 of 81 charges, and ended that much higher for 3. Real films have rarer and deeper sites, and other defects, than a few small cells do, and their density may differ.", "film_alone": {"atoms_in_a_cell": {"N": 64, "Si": 48}, "density_g_per_cm3": 3.08, "r²SCAN_permittivity_at_Γ_as_a_median_of_three_cells": {"static": 8.44, "optical": 4.11}, "gap_at_Γ_eV": {"r²SCAN": 3.44, "r²SCAN+rVV10": 3.4, "PBEsol": 2.91, "HSE06": 4.31, "DD-PBE0": 4.98}, "flaws_summed_over_these_cells": {"N with 4 bonds": 14, "N with 2 bonds": 8, "Si with 5 bonds": 6}}, "definitions": "An energy of solution is that of moving one atom from its own crystal (fcc Rh, relaxed in each semilocal method on a dense mesh), or from the vacuum, to the lowest site found in a cell. Any electrons go to or from the middle of that method's gap. A real contact sets another Fermi level, and each eV higher adds the charge × 1 eV, so a negative energy needn't mean that the metal dissolves. A charge is the whole cell's, and needn't be the guest's oxidation state. Its images are corrected by Kumagai and Oba's scheme. Charges from −1 to +3 were tried. A learned potential relaxed over 100 starts in a cell, in its voids and its bonds, and at each charge r²SCAN relaxed the lowest few and some others. The guest replaces no atom, so a slow reaction with the film could end lower. A charge has values only if r²SCAN leaves no loose electron, hole or spin in the film in at least half of the cells, though the film's own bonds may take up or give a pair of electrons. A level under 0 or over the gap lies in a band. Two of the film's atoms count as bonded up to 0.33 Å over their covalent radii's sum, unless both are Si, Ge, B or P and they share two or more N, O or C neighbours. A bond is listed as broken or made only if their distance also changes by over 0.5 Å, and a metal's contacts with metals, Si or Ge aren't listed.", "stablest_charge_at_mid-gap": {"r²SCAN": "−1", "r²SCAN+rVV10": "−1", "PBEsol": "−1", "HSE06": "−1", "DD-PBE0": "−1"}, "its_mean_energy_of_solution_eV": {"from_its_crystal": {"r²SCAN": 1.38, "r²SCAN+rVV10": 1.36, "PBEsol": 1.58}, "from_the_free_atom": {"r²SCAN": -4.03, "r²SCAN+rVV10": -4.43, "PBEsol": -5.09, "HSE06": -3.23, "DD-PBE0": -3.23}}, "references'_moments_μB": {"the_free_atom": 3.0}, "mean_charge_levels_over_the_valence_edge_eV": {"r²SCAN": {"+3/+2": -0.23, "+2/+1": 0.11, "+1/0": 1.28, "0/−1": 1.52}, "r²SCAN+rVV10": {"+3/+2": -0.24, "+2/+1": 0.11, "+1/0": 1.29, "0/−1": 1.55}, "PBEsol": {"+3/+2": -0.21, "+2/+1": -0.04, "+1/−1": 1.32}, "HSE06": {"+3/+2": 0.44, "+2/+1": 0.66, "+1/0": 1.94, "0/−1": 2.13}, "DD-PBE0": {"+3/+2": 0.77, "+2/+1": 0.99, "+1/0": 2.28, "0/−1": 2.47}}, "methods_agree_on": {"the_stablest_charge": true, "the_sign_from_its_crystal": true, "the_sign_from_the_free_atom": true}, "by_charge": {"−1": {"mean_from_its_crystal_eV": {"r²SCAN": 1.38, "r²SCAN+rVV10": 1.36, "PBEsol": 1.58}, "mean_from_the_free_atom_eV": {"r²SCAN": -4.03, "r²SCAN+rVV10": -4.43, "PBEsol": -5.09, "HSE06": -3.23, "DD-PBE0": -3.23}, "r²SCAN_lowest_sites": {"cell 1": {"from_its_crystal_eV": 1.72, "charge_correction_in_that_eV": 0.17, "film's_bonds_changed": {"broken": {"Si–N": 2}}, "neighbours_Å": "N 2.07, Si 2.16, Si 2.26, N 2.33, Si 2.37", "guest's_Bader_charge_e": -0.82, "cell's_moment_μB": 0, "highest_filled_level": {"over_the_film's_valence_edge_eV": 0.6, "share_on_the_guest": 0.46}, "lowest_empty_level": {"over_the_film's_valence_edge_eV": 2.87, "share_on_the_guest": 0.49}, "atoms_within_3.6_Å_of_the_guest_xyz": "N -2.01 -0.34 -0.32; Si -0.58 2.04 0.40; Si -0.05 1.25 -1.89; N 0.00 -2.21 -0.75; Si -1.48 -1.83 0.22; N 0.41 2.57 -0.87; N -1.24 -1.53 1.93; Si -2.96 0.95 0.15; N 1.38 0.83 -2.71; N 1.49 -2.17 1.80; Si 1.23 -2.99 0.30; N -1.50 1.35 -2.65; Si -0.54 -2.31 -2.42; N -2.30 2.59 -0.02; N -0.70 2.83 1.86; Si 0.06 -2.23 2.82"}, "cell 2": {"from_its_crystal_eV": 0.83, "charge_correction_in_that_eV": 0.2, "film's_bonds_changed": {"broken": {"Si–N": 2}}, "neighbours_Å": "N 2.03, Si 2.15, N 2.23, N 2.23, Si 2.24, N 2.67", "guest's_Bader_charge_e": -0.74, "cell's_moment_μB": 0, "highest_filled_level": {"over_the_film's_valence_edge_eV": 1.08, "share_on_the_guest": 0.47}, "atoms_within_3.6_Å_of_the_guest_xyz": "N -1.33 1.45 0.47; Si -1.42 -1.59 -0.33; N 1.68 1.31 -0.64; N 0.31 -2.15 -0.53; Si -0.94 0.16 -2.03; N 1.44 0.77 2.11; Si 1.31 -1.43 -1.87; Si -2.33 0.92 1.68; N 0.38 -0.49 -3.00; N -2.11 -1.16 -1.89; Si -1.44 2.63 -0.70; Si 1.06 -2.83 0.92; N -1.35 1.82 -2.25; Si 1.46 2.87 -0.13; Si 3.14 0.56 -0.84; N 0.05 -2.41 2.26; N 2.49 -1.88 1.10; Si 2.75 -0.31 1.81; Si 0.22 0.70 3.33; N -1.48 0.59 3.14; N -2.38 -2.50 0.80; N 3.00 -0.99 -1.62"}, "cell 3": {"from_its_crystal_eV": 2.14, "charge_correction_in_that_eV": 0.23, "film's_bonds_changed": "none", "neighbours_Å": "N 2.22, N 2.28, Si 2.29, Si 2.45, Si 2.46, Si 2.62", "guest's_Bader_charge_e": -0.57, "cell's_moment_μB": 0, "highest_filled_level": {"over_the_film's_valence_edge_eV": 1.22, "share_on_the_guest": 0.54}, "lowest_empty_level": {"over_the_film's_valence_edge_eV": 3.73, "share_on_the_guest": 0.3}, "atoms_within_3.6_Å_of_the_guest_xyz": "N 0.36 -1.58 -1.52; N -0.88 1.99 0.70; Si -0.55 1.93 -1.09; Si 1.54 -0.30 -1.89; Si -0.89 -0.59 -2.22; Si -2.29 -1.24 0.27; N -2.11 -0.26 1.79; N -1.25 -2.47 0.54; N 0.31 0.78 -2.70; N -2.43 -0.51 -1.40; Si 0.45 2.38 1.76; N 1.92 2.14 0.89; Si -2.24 1.45 1.62; N 2.98 0.30 -1.31; N 0.27 -1.36 3.07; N 0.20 1.38 3.11"}, "cell 4": {"from_its_crystal_eV": 0.82, "charge_correction_in_that_eV": 0.19, "film's_bonds_changed": {"broken": {"Si–N": 3}, "made": {"Si–N": 2}}, "neighbours_Å": "N 2.13, Si 2.17, N 2.19, N 2.45, N 2.53", "guest's_Bader_charge_e": -0.45, "cell's_moment_μB": 0, "highest_filled_level": {"over_the_film's_valence_edge_eV": 1.74, "share_on_the_guest": 0.63}, "atoms_within_3.6_Å_of_the_guest_xyz": "N 0.24 1.24 -1.71; Si -1.89 1.00 0.38; N 0.09 -1.04 1.92; N 2.02 1.28 0.50; N 1.15 -2.23 -0.29; Si 1.09 2.30 -0.53; Si 1.23 0.02 -2.54; Si 0.42 -2.53 1.24; N -1.41 1.80 1.86; Si -1.27 1.96 -2.27; Si 0.39 -2.74 -1.75; N -2.18 2.42 -0.77; N 2.86 0.04 -1.85; N 0.66 -1.59 -2.96; Si 0.94 -0.56 3.29; N 0.14 3.55 0.20; Si 3.25 1.29 -0.74; N -3.52 0.31 0.57; Si 2.30 1.79 2.08"}}}, "0": {"mean_from_its_crystal_eV": {"r²SCAN": 1.57, "r²SCAN+rVV10": 1.5, "PBEsol": 1.8}, "mean_from_the_free_atom_eV": {"r²SCAN": -3.83, "r²SCAN+rVV10": -4.29, "PBEsol": -4.87, "HSE06": -3.2, "DD-PBE0": -3.22}, "r²SCAN_lowest_sites": {"cell 1": {"from_its_crystal_eV": 2.07, "film's_bonds_changed": {"broken": {"Si–N": 1}}, "neighbours_Å": "Si 2.24, N 2.27, N 2.56, N 2.66, N 2.70, Si 2.87", "guest's_Bader_charge_e": -0.06, "cell's_moment_μB": 1.0, "guest's_Hirshfeld_moment_μB": 0.89, "highest_filled_level": {"over_the_film's_valence_edge_eV": 0.16, "share_on_the_guest": 0.64}, "lowest_empty_level": {"over_the_film's_valence_edge_eV": 1.83, "share_on_the_guest": 0.75}, "atoms_within_3.6_Å_of_the_guest_xyz": "Si -2.03 0.93 -0.19; N 0.49 1.92 1.11; N 1.56 1.51 -1.36; N 2.20 -1.48 0.22; N 0.86 -0.42 2.53; N -0.21 -2.54 1.24; Si 1.32 -1.88 1.72; N -1.53 1.99 -1.43; Si 1.59 1.12 2.29; Si 1.27 2.83 -0.23; N -1.63 -2.36 -1.31; Si -1.04 2.31 2.03; Si -0.50 -3.29 -0.30; N -0.41 0.53 -3.33; N -3.31 -0.21 -0.73; N -2.44 2.14 1.06; Si 1.19 1.08 -3.02"}, "cell 2": {"from_its_crystal_eV": 1.65, "film's_bonds_changed": {"broken": {"Si–N": 2}}, "neighbours_Å": "N 1.92, N 2.19, Si 2.21, N 2.25, Si 2.30, N 2.64", "guest's_Bader_charge_e": -0.41, "cell's_moment_μB": 1.0, "guest's_Hirshfeld_moment_μB": 0.53, "highest_filled_level": {"over_the_film's_valence_edge_eV": -0.0, "share_on_the_guest": 0.37}, "lowest_empty_level": {"over_the_film's_valence_edge_eV": 0.95, "share_on_the_guest": 0.47}, "atoms_within_3.6_Å_of_the_guest_xyz": "N -1.35 1.31 0.40; N 1.72 1.18 -0.65; Si -1.37 -1.69 -0.40; N 0.37 -2.14 -0.57; Si -0.89 0.08 -2.11; N 1.49 0.69 2.07; Si 1.38 -1.55 -1.96; Si -2.32 0.84 1.69; Si -1.42 2.56 -0.78; N -2.05 -1.23 -1.94; N 0.45 -0.56 -3.02; Si 1.51 2.76 -0.16; N -1.31 1.74 -2.30; Si 1.12 -2.90 0.89; N 0.10 -2.47 2.21; Si 2.81 -0.40 1.78; Si 3.20 0.45 -0.88; N 2.54 -1.96 1.05; Si 0.27 0.62 3.31; N -1.42 0.52 3.10; N -0.06 3.51 -0.39; N -2.32 -2.56 0.75"}, "cell 3": {"from_its_crystal_eV": 1.83, "film's_bonds_changed": "none", "neighbours_Å": "N 2.14, N 2.14, Si 2.32, N 2.44, Si 2.94", "guest's_Bader_charge_e": -0.03, "cell's_moment_μB": 1.0, "guest's_Hirshfeld_moment_μB": 0.78, "highest_filled_level": {"over_the_film's_valence_edge_eV": 1.15, "share_on_the_guest": 0.54}, "lowest_empty_level": {"over_the_film's_valence_edge_eV": 2.65, "share_on_the_guest": 0.63}, "atoms_within_3.6_Å_of_the_guest_xyz": "N 1.03 -0.69 1.74; N -1.20 0.20 -1.76; Si 0.16 1.42 -1.83; N 1.05 -1.52 -1.60; Si -0.58 -1.38 -2.08; N -2.74 -0.57 0.38; Si -0.28 -0.90 2.74; Si -2.10 -2.04 0.25; N 1.55 2.27 -1.48; N -1.06 -2.41 1.85; N -1.45 -2.57 -1.28; N -1.22 0.53 3.00; Si 1.99 -0.53 -2.68; N 0.87 0.61 -3.24; Si 1.86 -2.80 -0.76; N 2.79 1.91 0.68; Si 2.99 1.53 -0.97; Si 2.27 -1.80 2.07; Si -2.36 1.24 -2.38"}, "cell 4": {"from_its_crystal_eV": 0.75, "film's_bonds_changed": {"broken": {"Si–N": 3}, "made": {"Si–N": 2}}, "neighbours_Å": "N 2.12, N 2.17, Si 2.23, N 2.38, N 2.49", "guest's_Bader_charge_e": -0.06, "cell's_moment_μB": 1.0, "guest's_Hirshfeld_moment_μB": 0.72, "highest_filled_level": {"over_the_film's_valence_edge_eV": 0.35, "share_on_the_guest": 0.4}, "lowest_empty_level": {"over_the_film's_valence_edge_eV": 1.65, "share_on_the_guest": 0.64}, "atoms_within_3.6_Å_of_the_guest_xyz": "N 0.11 -1.01 1.87; N 0.24 1.29 -1.72; Si -1.89 1.14 0.36; N 1.90 1.37 0.43; N 1.16 -2.17 -0.35; Si 1.13 2.47 -0.65; Si 0.45 -2.51 1.19; Si 1.26 0.10 -2.61; N -1.35 1.89 1.81; Si 0.42 -2.70 -1.82; Si -1.25 2.04 -2.34; N -2.15 2.49 -0.83; Si 0.97 -0.50 3.24; N 0.66 -1.49 -3.00; N 2.86 0.10 -1.89; N -3.48 0.38 0.51; Si 2.29 1.86 2.02; Si 3.24 1.34 -0.78"}}}, "+1": {"mean_from_its_crystal_eV": {"r²SCAN": 2.01, "r²SCAN+rVV10": 1.91, "PBEsol": 1.84}, "mean_from_the_free_atom_eV": {"r²SCAN": -3.39, "r²SCAN+rVV10": -3.88, "PBEsol": -4.83, "HSE06": -2.99, "DD-PBE0": -3.01}, "r²SCAN_lowest_sites": {"cell 1": {"from_its_crystal_eV": 2.27, "charge_correction_in_that_eV": 0.14, "film's_bonds_changed": {"broken": {"Si–N": 3}, "made": {"Si–N": 3}}, "neighbours_Å": "N 2.04, N 2.10, N 2.20, N 2.25, Si 2.28", "guest's_Bader_charge_e": 0.15, "cell's_moment_μB": 0, "highest_filled_level": {"over_the_film's_valence_edge_eV": -0.32, "share_on_the_guest": 0.5}, "lowest_empty_level": {"over_the_film's_valence_edge_eV": 2.66, "share_on_the_guest": 0.46}, "atoms_within_3.6_Å_of_the_guest_xyz": "N -1.39 -1.08 1.04; N -1.92 0.19 -0.84; N 1.55 0.63 -1.42; N 1.29 -1.01 1.54; Si -0.96 -1.99 -0.56; Si -0.31 -1.01 2.36; Si 1.09 -0.92 -2.22; Si 2.27 0.56 1.65; Si -2.80 -0.14 0.65; N -0.41 -1.78 -2.27; N -1.01 2.62 1.09; N -0.45 0.61 3.07; N 2.37 -1.71 -1.38; Si 3.08 -0.20 -0.97; N 1.97 2.29 1.31; N -0.11 -3.37 0.35; Si -2.46 1.20 -2.09; Si 1.57 2.22 -2.18; Si -1.68 1.81 2.50; Si 0.50 3.09 1.68"}, "cell 2": {"from_its_crystal_eV": 1.88, "charge_correction_in_that_eV": 0.17, "film's_bonds_changed": {"broken": {"Si–N": 1}, "made": {"Si–N": 1}}, "neighbours_Å": "N 2.03, N 2.13, N 2.15, N 2.22, Si 2.22", "guest's_Bader_charge_e": 0.17, "cell's_moment_μB": 0, "highest_filled_level": {"over_the_film's_valence_edge_eV": 0.14, "share_on_the_guest": 0.4}, "lowest_empty_level": {"over_the_film's_valence_edge_eV": 2.51, "share_on_the_guest": 0.5}, "atoms_within_3.6_Å_of_the_guest_xyz": "N -0.26 -1.85 -0.80; N 0.77 1.98 0.24; N 1.56 -0.57 1.37; N -2.05 0.44 -0.74; Si -1.91 -0.80 0.80; Si 0.12 -1.41 -2.36; Si 0.51 -1.73 2.24; Si 1.76 1.23 2.04; Si 1.54 2.27 -1.35; N -1.12 -1.21 2.59; Si -0.44 2.78 1.26; N 1.85 -1.31 -2.10; N -0.71 -0.02 -3.05; Si -2.03 0.87 -2.38; Si -0.94 -3.14 -0.04; N 0.22 1.93 2.67; Si -3.11 1.33 0.32; N 1.63 1.22 -2.74; N -2.12 2.58 0.87; N -2.45 -2.41 0.39; N -3.19 0.06 1.45; Si 3.12 -1.49 0.98"}, "cell 3": {"from_its_crystal_eV": 2.23, "charge_correction_in_that_eV": 0.21, "film's_bonds_changed": "none", "neighbours_Å": "N 2.04, N 2.06, N 2.15, Si 2.38", "guest's_Bader_charge_e": 0.34, "cell's_moment_μB": 0, "highest_filled_level": {"over_the_film's_valence_edge_eV": 0.19, "share_on_the_guest": 0.56}, "lowest_empty_level": {"over_the_film's_valence_edge_eV": 1.86, "share_on_the_guest": 0.57}, "atoms_within_3.6_Å_of_the_guest_xyz": "N -0.19 -1.38 1.49; N 1.53 1.30 0.45; N 0.30 1.36 -1.63; Si 1.96 0.63 -1.20; Si -1.12 0.74 -2.28; Si 0.46 2.49 1.14; N -0.22 -2.17 -1.83; N -2.36 -0.40 -1.91; N 2.14 -0.93 -2.06; N 0.08 1.72 2.68; N 1.67 -2.81 0.19; Si -1.56 -1.56 2.43; Si 1.03 -2.54 1.82; Si 0.72 -1.27 -2.99; Si 2.82 -1.83 -0.69; N -0.89 3.31 0.42; Si 3.17 1.03 1.08; N 3.49 -0.29 -0.07; Si -1.83 -2.02 -2.32; N -0.38 -0.14 -3.57"}, "cell 4": {"from_its_crystal_eV": 1.68, "charge_correction_in_that_eV": 0.2, "film's_bonds_changed": {"broken": {"Si–N": 2}, "made": {"Si–N": 1}}, "neighbours_Å": "N 2.00, Si 2.23, N 2.27, N 2.30, N 2.40, N 2.49", "guest's_Bader_charge_e": 0.21, "cell's_moment_μB": 0, "highest_filled_level": {"over_the_film's_valence_edge_eV": -0.05, "share_on_the_guest": 0.55}, "lowest_empty_level": {"over_the_film's_valence_edge_eV": 1.18, "share_on_the_guest": 0.52}, "atoms_within_3.6_Å_of_the_guest_xyz": "N 0.12 -1.15 1.64; Si -2.03 0.94 -0.10; N 0.27 1.08 -1.98; N -1.14 1.51 1.31; N 2.00 1.32 0.09; N 1.08 -2.14 -0.67; Si 1.12 2.36 -1.00; Si 0.43 -2.63 0.87; Si 1.03 -0.62 2.98; Si 1.31 0.00 -2.95; N -2.10 2.16 -1.28; Si 2.32 1.76 1.68; Si -1.61 0.78 2.87; Si -0.24 3.13 1.38; Si -1.20 1.83 -2.72; N 0.05 3.51 -0.27; Si 0.39 -2.76 -2.16; N -3.54 0.21 0.14; N 2.48 0.30 2.56"}}}, "+2": {"mean_from_its_crystal_eV": {"r²SCAN": 3.62, "r²SCAN+rVV10": 3.49, "PBEsol": 3.34}, "mean_from_the_free_atom_eV": {"r²SCAN": -1.79, "r²SCAN+rVV10": -2.29, "PBEsol": -3.34, "HSE06": -1.49, "DD-PBE0": -1.51}, "r²SCAN_lowest_sites": {"cell 1": {"from_its_crystal_eV": 4.38, "charge_correction_in_that_eV": 0.68, "film's_bonds_changed": {"broken": {"Si–N": 3}, "made": {"Si–N": 3}}, "neighbours_Å": "N 1.97, N 2.02, N 2.21, N 2.25, Si 2.36", "guest's_Bader_charge_e": 0.42, "cell's_moment_μB": 1.0, "guest's_Hirshfeld_moment_μB": 0.46, "lowest_empty_level": {"over_the_film's_valence_edge_eV": -0.39, "share_on_the_guest": 0.42}, "atoms_within_3.6_Å_of_the_guest_xyz": "N -1.78 0.33 -0.77; N -1.33 -1.13 1.02; N 1.60 0.60 -1.39; N 1.33 -1.01 1.50; Si -0.86 -2.13 -0.52; Si -0.26 -1.05 2.36; Si 1.17 -0.95 -2.23; Si -2.75 -0.17 0.69; N -0.37 -1.79 -2.22; N -0.94 2.58 1.12; Si 2.38 0.53 1.70; N -0.39 0.56 3.08; N 2.41 -1.74 -1.35; Si 3.14 -0.24 -0.94; N 2.03 2.24 1.34; Si -2.40 1.21 -2.12; N -0.04 -3.44 0.39; Si 1.62 2.19 -2.15; Si -1.61 1.78 2.53; Si 0.56 3.04 1.71"}, "cell 2": {"from_its_crystal_eV": 3.63, "charge_correction_in_that_eV": 0.73, "film's_bonds_changed": {"broken": {"Si–N": 1}, "made": {"Si–N": 1}}, "neighbours_Å": "N 1.96, N 2.09, N 2.16, N 2.20, Si 2.26", "guest's_Bader_charge_e": 0.39, "cell's_moment_μB": 1.0, "guest's_Hirshfeld_moment_μB": 0.42, "lowest_empty_level": {"over_the_film's_valence_edge_eV": -0.1, "share_on_the_guest": 0.38}, "atoms_within_3.6_Å_of_the_guest_xyz": "N -0.23 -1.81 -0.71; N 0.70 1.96 0.18; N -2.00 0.46 -0.67; N 1.57 -0.57 1.43; Si -1.88 -0.82 0.93; Si 0.16 -1.42 -2.33; Si 0.55 -1.75 2.31; N 1.87 -1.33 -2.03; Si 1.56 2.28 -1.33; Si 1.81 1.19 2.17; N -0.68 -0.03 -2.99; Si -0.42 2.77 1.29; N -1.09 -1.22 2.63; Si -2.01 0.88 -2.33; Si -0.90 -3.17 0.03; N 0.26 1.92 2.70; Si -3.09 1.32 0.39; N 1.65 1.20 -2.70; N -2.39 -2.40 0.40; N -2.10 2.56 0.95; N -3.18 0.04 1.50"}, "cell 3": {"from_its_crystal_eV": 3.52, "charge_correction_in_that_eV": 0.8, "film's_bonds_changed": "none", "neighbours_Å": "N 2.03, N 2.18, N 2.21, N 2.39", "guest's_Bader_charge_e": 0.72, "cell's_moment_μB": 1.0, "guest's_Hirshfeld_moment_μB": 0.74, "highest_filled_level": {"over_the_film's_valence_edge_eV": -1.08, "share_on_the_guest": 0.34}, "lowest_empty_level": {"over_the_film's_valence_edge_eV": 0.25, "share_on_the_guest": 0.66}, "atoms_within_3.6_Å_of_the_guest_xyz": "N -1.80 -0.91 -0.26; N -0.18 -0.07 -2.17; N -0.36 0.11 2.18; N 1.83 -1.09 1.08; Si 0.58 -1.38 2.13; Si -1.28 -2.48 -0.34; Si -2.97 0.28 -0.44; N -2.65 1.24 0.98; N -0.23 -2.83 1.22; Si 0.99 1.12 -2.74; Si 0.31 -1.74 -2.68; Si -2.18 0.33 2.36; Si 0.59 1.63 2.82; Si -1.49 0.85 -2.98; N 1.91 -1.91 -2.24; N -0.61 -2.90 -1.87; N 2.34 1.77 -2.07"}, "cell 4": {"from_its_crystal_eV": 2.94, "charge_correction_in_that_eV": 0.69, "film's_bonds_changed": {"broken": {"Si–N": 1}, "made": {"Si–N": 1}}, "neighbours_Å": "N 2.08, N 2.08, N 2.15, N 2.33, N 2.34, N 2.52", "guest's_Bader_charge_e": 0.74, "cell's_moment_μB": 1.0, "guest's_Hirshfeld_moment_μB": 0.7, "highest_filled_level": {"over_the_film's_valence_edge_eV": 0.1, "share_on_the_guest": 0.5}, "lowest_empty_level": {"over_the_film's_valence_edge_eV": 1.72, "share_on_the_guest": 0.62}, "atoms_within_3.6_Å_of_the_guest_xyz": "N -1.15 -0.38 1.69; N 1.35 -1.28 0.94; N 0.84 0.31 -1.95; N 0.92 2.13 -0.03; N -1.61 1.26 -1.13; Si -1.90 -1.50 0.65; N -0.72 -2.38 -0.38; Si -0.74 2.52 -0.37; Si 1.00 -2.55 -0.08; Si 1.79 1.67 -1.51; Si -1.19 0.56 -2.70; Si 1.93 -0.90 2.41; N -3.10 -0.91 -0.41; Si 1.84 -0.95 -2.61; Si -0.88 0.13 3.25; Si -3.26 0.78 -0.43; N 1.76 -2.38 -1.63; N -1.53 2.86 1.05; N -1.17 -1.21 -3.06; Si -1.15 -2.74 -2.01"}}}, "+3": {"mean_from_its_crystal_eV": {"r²SCAN": 5.57, "r²SCAN+rVV10": 5.44, "PBEsol": 5.0}, "mean_from_the_free_atom_eV": {"r²SCAN": 0.16, "r²SCAN+rVV10": -0.35, "PBEsol": -1.67, "HSE06": 0.22, "DD-PBE0": 0.21}, "r²SCAN_lowest_sites": {"cell 1": {"from_its_crystal_eV": 6.66, "charge_correction_in_that_eV": 1.27, "film's_bonds_changed": {"broken": {"Si–N": 1}, "made": {"Si–N": 1}}, "neighbours_Å": "N 1.98, N 2.05, N 2.07, N 2.41, Si 2.42", "guest's_Bader_charge_e": 0.69, "cell's_moment_μB": 2.0, "guest's_Hirshfeld_moment_μB": 0.76, "highest_filled_level": {"over_the_film's_valence_edge_eV": -1.2, "share_on_the_guest": 0.48}, "atoms_within_3.6_Å_of_the_guest_xyz": "N 0.98 1.06 -1.35; N 1.82 0.40 0.87; N -1.73 -0.24 -1.11; N -1.16 -1.80 1.11; Si -1.32 -1.95 -0.60; Si 1.04 0.79 2.40; Si 2.29 1.56 -0.44; N 0.22 -2.60 -1.10; Si 0.66 0.53 -2.89; N -0.39 1.73 2.43; Si 0.33 -2.19 2.06; Si -2.94 0.70 -0.26; N -2.84 0.29 1.37; Si 2.79 -1.06 1.21; N 1.77 -2.42 1.16; N 0.74 -0.82 3.04; Si -1.63 -0.14 -2.87; N -0.20 -1.01 -3.19; Si -1.94 0.95 2.66; Si -2.51 -1.25 2.13; N -0.96 1.46 -3.09"}, "cell 2": {"from_its_crystal_eV": 5.72, "charge_correction_in_that_eV": 1.71, "film's_bonds_changed": "none", "neighbours_Å": "N 2.11, N 2.12, N 2.13, N 2.19, N 2.25, N 2.28, Si 2.48, Si 2.52", "guest's_Bader_charge_e": 0.94, "cell's_moment_μB": 0, "lowest_empty_level": {"over_the_film's_valence_edge_eV": 0.41, "share_on_the_guest": 0.5}, "atoms_within_3.6_Å_of_the_guest_xyz": "N -1.40 -0.83 1.34; N 1.78 -1.13 -0.16; N 0.27 0.61 2.02; N 1.25 1.34 -1.20; N -1.67 1.50 0.16; N -0.08 -1.23 -1.92; Si 0.10 0.50 -2.42; Si -1.50 0.96 1.78; Si -0.22 -1.08 2.54; Si 2.69 0.20 -0.98; Si 1.58 -1.96 -1.84; N -1.37 1.41 -2.51; Si 2.06 -2.30 1.09; N 0.72 -2.41 2.21; Si -2.55 1.87 -1.34; Si 1.72 1.28 2.79; Si -2.96 -1.56 1.24"}, "cell 3": {"from_its_crystal_eV": 5.76, "charge_correction_in_that_eV": 1.57, "film's_bonds_changed": {"broken": {"Si–N": 1}, "made": {"Si–N": 1}}, "neighbours_Å": "N 2.07, N 2.09, N 2.12, N 2.15, N 2.17", "guest's_Bader_charge_e": 0.95, "cell's_moment_μB": 0, "lowest_empty_level": {"over_the_film's_valence_edge_eV": -0.35, "share_on_the_guest": 0.49}, "atoms_within_3.6_Å_of_the_guest_xyz": "N -1.64 1.05 0.71; N 0.33 1.76 -1.08; N -1.56 -1.02 -1.02; N 1.73 0.90 0.91; N 1.42 -1.61 -0.34; Si -2.60 -0.28 0.14; Si 0.92 2.43 0.38; Si 2.68 -0.31 -0.07; N 0.34 -0.70 -2.90; Si 1.06 -2.03 -2.09; Si -1.30 1.59 2.51; N 0.20 0.90 3.12; Si -1.59 -2.75 -0.86; Si -1.92 2.70 0.24; Si -1.42 -0.83 -2.90; N -0.50 3.01 1.41; N -2.85 -1.14 1.54; Si 1.88 1.01 2.72; N -1.39 -3.11 0.81"}, "cell 4": {"from_its_crystal_eV": 4.14, "charge_correction_in_that_eV": 1.63, "film's_bonds_changed": {"broken": {"Si–N": 1}, "made": {"Si–N": 1}}, "neighbours_Å": "N 2.04, N 2.09, N 2.09, N 2.16, N 2.23, N 2.33", "guest's_Bader_charge_e": 1.0, "cell's_moment_μB": 0, "highest_filled_level": {"over_the_film's_valence_edge_eV": -1.55, "share_on_the_guest": 0.4}, "lowest_empty_level": {"over_the_film's_valence_edge_eV": 0.64, "share_on_the_guest": 0.52}, "atoms_within_3.6_Å_of_the_guest_xyz": "N 1.36 -1.18 0.97; N -1.15 -0.30 1.71; N 0.83 0.31 -1.90; N 0.82 1.99 0.07; N -0.69 -2.09 -0.35; N -1.64 1.25 -1.08; Si -1.97 -1.43 0.74; Si -0.81 2.55 -0.33; Si 1.03 -2.50 -0.02; Si 1.75 1.68 -1.47; Si -1.31 0.61 -2.69; Si 1.92 -0.85 2.47; Si 1.83 -0.94 -2.57; N -3.16 -0.87 -0.33; N 1.76 -2.35 -1.58; Si -0.90 0.19 3.29; Si -3.33 0.82 -0.36; N -1.21 -1.14 -3.03; N -1.59 2.90 1.08; Si -1.17 -2.63 -1.97"}}}}, "doubts": ["Some of these results are doubtful; see the notes after them."], "notes_on_the_results": {"doubts": ["No lower charge than the stablest was tried.", "At charge −1 in cell 1, the guest binds to or undoes a flaw of the cell's own (N with 4 bonds, Si with 5 bonds), which may hold some of the charge, and may be rarer in a real film.", "At charge −1 in cell 2, the guest binds to or undoes a flaw of the cell's own (N with 2 bonds, N with 4 bonds), which may hold some of the charge, and may be rarer in a real film.", "At charge −1 in cell 3, the guest binds to or undoes a flaw of the cell's own (N with 4 bonds), which may hold some of the charge, and may be rarer in a real film.", "At charge −1 in cell 4, the guest binds to or undoes a flaw of the cell's own (N with 2 bonds, N with 4 bonds), which may hold some of the charge, and may be rarer in a real film.", "At charge −1, the cells' sites rank quite differently in PBEsol than in r²SCAN, so the mean there is probably too high, and its levels unsure.", "At charge 0 in cell 1, the guest binds to or undoes a flaw of the cell's own (N with 4 bonds), which may hold some of the charge, and may be rarer in a real film.", "At charge 0 in cell 2, the guest binds to or undoes a flaw of the cell's own (N with 2 bonds, N with 4 bonds), which may hold some of the charge, and may be rarer in a real film.", "At charge 0 in cell 3, the guest binds to or undoes a flaw of the cell's own (N with 2 bonds), which may hold some of the charge, and may be rarer in a real film.", "At charge 0 in cell 4, the guest binds to or undoes a flaw of the cell's own (N with 2 bonds, N with 4 bonds), which may hold some of the charge, and may be rarer in a real film.", "At charge +1 in cell 1, the guest binds to or undoes a flaw of the cell's own (N with 2 bonds, N with 4 bonds), which may hold some of the charge, and may be rarer in a real film.", "At charge +1 in cell 2, the guest binds to or undoes a flaw of the cell's own (Si with 5 bonds), which may hold some of the charge, and may be rarer in a real film.", "At charge +1 in cell 3, the guest binds to or undoes a flaw of the cell's own (N with 2 bonds), which may hold some of the charge, and may be rarer in a real film.", "At charge +1 in cell 4, the guest binds to or undoes a flaw of the cell's own (N with 2 bonds, N with 4 bonds), which may hold some of the charge, and may be rarer in a real film.", "At charge +2 in cell 1, the guest binds to or undoes a flaw of the cell's own (N with 2 bonds, N with 4 bonds), which may hold some of the charge, and may be rarer in a real film.", "At charge +2 in cell 2, the guest binds to or undoes a flaw of the cell's own (Si with 5 bonds), which may hold some of the charge, and may be rarer in a real film.", "At charge +2 in cell 3, the guest binds to or undoes a flaw of the cell's own (N with 2 bonds), which may hold some of the charge, and may be rarer in a real film.", "At charge +2 in cell 4, the guest binds to or undoes a flaw of the cell's own (N with 2 bonds, Si with 5 bonds), which may hold some of the charge, and may be rarer in a real film.", "At charge +3 in cell 1, in r²SCAN, r²SCAN+rVV10, PBEsol, HSE06 and DD-PBE0, a hole lies in the film, or in a new bond between its anions.", "At charge +3 in cell 1, the state in HSE06 and DD-PBE0 has a moment of about 0 μB, but the structure was found with 2.", "At charge +3 in cell 1, the program questions the state or energy in HSE06 and DD-PBE0 (cancelled_moments).", "At charge +3 in cell 1, the guest binds to or undoes a flaw of the cell's own (N with 2 bonds), which may hold some of the charge, and may be rarer in a real film.", "At charge +3 in cell 3, the guest binds to or undoes a flaw of the cell's own (N with 2 bonds), which may hold some of the charge, and may be rarer in a real film.", "At charge +3 in cell 4, the guest binds to or undoes a flaw of the cell's own (N with 2 bonds, Si with 5 bonds), which may hold some of the charge, and may be rarer in a real film."]}, "run_times": ["the guest's starting places, by geometry alone, 4 runs: 9 s each on 4 vCPUs (AMD EPYC).", "relaxations with a learned potential, and not DFT, 40 runs (113 atoms): 5 to 34 s each on one shared H100.", "relaxations at each charge, in r²SCAN at the searches' cutoff, in our DFT code, 4 runs (113 atoms): 159 to 206 s each on one H200.", "single points in r²SCAN, then r²SCAN+rVV10, then PBEsol, with the search for lower states, in our DFT code, 24 runs (112 to 113 atoms): 47 to 286 s each on 8 vCPUs (AMD EPYC, Intel Xeon).", "single points in HSE06, then DD-PBE0, with the search for lower states, in our DFT code, 24 runs (112 to 113 atoms): 13 to 39 s each on one H200.", "relaxations at each charge, in r²SCAN at the searches' cutoff, in our DFT code (113 atoms): 2,046 s on 4 vCPUs (AMD EPYC).", "relaxations of the film with the guest taken out, in r²SCAN at the searches' cutoff, in our DFT code, 4 runs (112 atoms): 353 to 447 s each on 4 vCPUs (AMD EPYC, Intel Xeon).", "single points in r²SCAN, with the search for lower states, in our DFT code, 3 runs (112 atoms): 48 to 212 s each on 8 vCPUs (AMD EPYC).", "the free atom in r²SCAN, in our DFT code (1 atoms): 34 s on 8 vCPUs (AMD EPYC).", "the free atom in r²SCAN+rVV10, in our DFT code (1 atoms): 91 s on 8 vCPUs (Intel Xeon).", "the free atom in PBEsol, in our DFT code (1 atoms): 21 s on 8 vCPUs (AMD EPYC).", "the free atom in HSE06, in our DFT code (1 atoms): 59 s on 8 vCPUs (Intel Xeon).", "the free atom in DD-PBE0, in our DFT code (1 atoms): 31 s on 8 vCPUs (AMD EPYC).", "the guest's own crystal, relaxed in r²SCAN, in our DFT code (1 atoms): 12 s on 8 vCPUs (AMD EPYC).", "the guest's own crystal, relaxed in r²SCAN+rVV10, in our DFT code (1 atoms): 25 s on 8 vCPUs (Intel Xeon).", "the guest's own crystal, relaxed in PBEsol, in our DFT code (1 atoms): 13 s on 8 vCPUs (AMD EPYC)."]}